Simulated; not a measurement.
{"material": "amorphous Zr₀.₉Hf₀.₁O₂ on monolayer MoTe₂", "family": "amorphous insulators on monolayer channels", "design": {"channel": "MoTe2", "host": "Zr", "guest": "Hf", "share": 0.1, "nitrogen": 0}, "what": "one cell of amorphous Zr₀.₉Hf₀.₁O₂", "formula": "Hf3Zr30O66", "method": "Quenched from the melt with the learned potential PET-MAD, which also gave the vibrations, and relaxed with its cell in r²SCAN (our DFT code). The gap with vibrations is from one snapshot, so its difference from the gap at rest is noisy. A gap is at Γ. It passes over one filled level for every 20 anions, and up to as many empty ones that are spread over fewer than ten atoms. The optical permittivity is from r²SCAN in VASP.", "check_against_measurements": {"summary": "This method failed its check, against 20 barriers for holes by photoemission on MoS₂ and WS₂ of one or more layers. A change of insulator was 1.31 eV off (root mean square), where 0.5 was allowed and predicting no change gives 1.28. The values were 1.0 eV off, and the worst, one each of TiO₂ and ZnO, 2.5 eV. Three changes of channel on silica were 0.95 eV off, against 0.57. Six conduction edges by internal photoemission were from 0.4 eV too low to 1.4 eV too high. These figures are from before hydrogen was tethered to the anions in the melt. The channel's gap, which the barrier for electrons subtracts, is unchecked, as are the density, the permittivity and the bonds.", "properties": {}}, "caveats": ["By our own rule, a cell is partly crystallised if its cations' strongest Bragg peak is over half a perfect crystal's. Glassy ones have 0.15 to 0.4 of it, and some lie between.", "The hybrid's gaps of these glasses can miss those of real films by about 2 eV either way. Silica's is 9.9 eV against a measured 8.9 (Afanas'ev and Stesmans, 2000)."], "quench_ps": 14.1, "partly_crystallised": false, "density_g_cm3": 5.783, "optical_permittivity_zz": 4.571, "gap_ev": {"r2scan": 4.314, "hse06": 5.4, "dielectric_dependent_pbe0": 5.868, "dielectric_dependent_pbe0_with_vibrations": 5.813}, "cations": {"Hf": {"anions_around": 6.0, "median_bond_angstrom": 2.085}, "Zr": {"anions_around": 6.633, "median_bond_angstrom": 2.133}}, "largest_force_left_ev_angstrom": 0.068, "structure_from_learned_potential": {"lattice_angstrom": [[10.774, 0.0, 0.0], [0.0, 10.774, 0.0], [0.0, 0.0, 10.774]], "sites_fractional": [["Hf", 0.101, 0.9711, 0.6549], ["O", 0.3039, 0.4126, 0.4864], ["O", 0.2254, 0.4135, 0.988], ["O", 0.0991, 0.5734, 0.3802], ["Zr", 0.5064, 0.045, 0.0652], ["Zr", 0.9203, 0.2608, 0.425], ["Zr", 0.5838, 0.2503, 0.884], ["Zr", 0.4298, 0.0673, 0.6038], ["O", 0.697, 0.8977, 0.6897], ["O", 0.9049, 0.0914, 0.0738], ["O", 0.2885, 0.6754, 0.4981], ["Zr", 0.8546, 0.015, 0.9218], ["O", 0.4572, 0.6071, 0.0592], ["O", 0.3542, 0.485, 0.7322], ["O", 0.8268, 0.4792, 0.4032], ["Zr", 0.5947, 0.2312, 0.2986], ["Zr", 0.4617, 0.7416, 0.5128], ["O", 0.2567, 0.6933, 0.2148], ["Zr", 0.6436, 0.5202, 0.3935], ["O", 0.1193, 0.8879, 0.4808], ["O", 0.8476, 0.8746, 0.2278], ["O", 0.8141, 0.2332, 0.5776], ["O", 0.9342, 0.7545, 0.4334], ["O", 0.4389, 0.8737, 0.3704], ["O", 0.2121, 0.955, 0.9575], ["Zr", 0.3484, 0.2994, 0.0941], ["O", 0.8131, 0.9646, 0.467], ["O", 0.0318, 0.0568, 0.8139], ["Zr", 0.7583, 0.505, 0.8096], ["Zr", 0.2074, 0.2679, 0.5564], ["Hf", 0.9768, 0.9359, 0.3536], ["O", 0.719, 0.6615, 0.7085], ["O", 0.2477, 0.7264, 0.9554], ["O", 0.6196, 0.3872, 0.7393], ["Zr", 0.9658, 0.2365, 0.7184], ["Zr", 0.9488, 0.5244, 0.2617], ["O", 0.8122, 0.1332, 0.7816], ["Zr", 0.3281, 0.8563, 0.8308], ["O", 0.3742, 0.9125, 0.1406], ["O", 0.5413, 0.5731, 0.5525], ["Zr", 0.306, 0.9977, 0.3059], ["O", 0.5959, 0.4249, 0.2411], ["O", 0.6761, 0.6291, 0.9453], ["O", 0.9872, 0.8361, 0.9719], ["O", 0.6603, 0.0943, 0.9618], ["Zr", 0.681, 0.9013, 0.3201], ["Zr", 0.1907, 0.1346, 0.8986], ["O", 0.323, 0.4093, 0.2324], ["O", 0.4372, 0.8765, 0.6434], ["O", 0.5679, 0.1265, 0.7229], ["O", 0.6269, 0.7894, 0.1781], ["O", 0.909, 0.6035, 0.9191], ["Zr", 0.1476, 0.8086, 0.0933], ["O", 0.1845, 0.1859, 0.0929], ["O", 0.1742, 0.7934, 0.7082], ["Zr", 0.616, 0.7857, 0.8306], ["Zr", 0.8143, 0.7758, 0.5852], ["O", 0.0363, 0.1192, 0.5623], ["O", 0.9635, 0.4194, 0.0972], ["O", 0.0265, 0.2534, 0.9312], ["O", 0.2698, 0.025, 0.7328], ["O", 0.7734, 0.5813, 0.1769], ["O", 0.771, 0.2385, 0.3057], ["O", 0.5774, 0.0798, 0.4784], ["O", 0.7506, 0.8575, 0.9485], ["O", 0.4667, 0.4023, 0.9551], ["Zr", 0.7176, 0.0776, 0.6164], ["O", 0.1365, 0.9328, 0.2379], ["Zr", 0.0082, 0.2297, 0.1389], ["Hf", 0.284, 0.5444, 0.3469], ["O", 0.9632, 0.6472, 0.6478], ["Zr", 0.4424, 0.7404, 0.1846], ["O", 0.4676, 0.6228, 0.3343], ["Zr", 0.6104, 0.4892, 0.0677], ["O", 0.1608, 0.2546, 0.7406], ["O", 0.7148, 0.3801, 0.9549], ["O", 0.0366, 0.3477, 0.5553], ["Zr", 0.4699, 0.4087, 0.617], ["O", 0.3933, 0.1599, 0.9433], ["O", 0.9902, 0.1189, 0.3136], ["Zr", 0.0399, 0.4428, 0.9277], ["O", 0.138, 0.5696, 0.8286], ["O", 0.4465, 0.6994, 0.812], ["O", 0.5771, 0.3526, 0.4565], ["O", 0.3882, 0.142, 0.2288], ["O", 0.6612, 0.7541, 0.4514], ["O", 0.9141, 0.408, 0.7785], ["O", 0.5446, 0.2468, 0.1034], ["Zr", 0.0264, 0.7206, 0.8154], ["O", 0.0034, 0.6832, 0.1544], ["O", 0.3798, 0.2437, 0.6443], ["Zr", 0.333, 0.5507, 0.8969], ["O", 0.2872, 0.1014, 0.4707], ["O", 0.0272, 0.3508, 0.297], ["Zr", 0.0959, 0.6982, 0.5221], ["O", 0.4915, 0.9114, 0.9157], ["O", 0.9425, 0.8727, 0.6979], ["Zr", 0.8285, 0.7314, 0.0746], ["O", 0.6127, 0.0446, 0.2261]]}, "structure_after_r2scan": {"lattice_angstrom": [[10.652, 0.073, 0.31], [0.073, 10.931, -0.052], [0.31, -0.052, 10.684]], "sites_fractional": [["Hf", 0.1031, 0.9683, 0.6582], ["O", 0.3129, 0.4023, 0.47], ["O", 0.2092, 0.4227, 0.9976], ["O", 0.1113, 0.5697, 0.381], ["Zr", 0.4927, 0.0463, 0.0693], ["Zr", 0.928, 0.2846, 0.4286], ["Zr", 0.5801, 0.2439, 0.8788], ["Zr", 0.4336, 0.0624, 0.604], ["O", 0.6962, 0.8919, 0.7063], ["O", 0.8967, 0.08, 0.0726], ["O", 0.2975, 0.6679, 0.4939], ["Zr", 0.8468, 0.005, 0.9229], ["O", 0.439, 0.6212, 0.0448], ["O", 0.3581, 0.4853, 0.7153], ["O", 0.8404, 0.4649, 0.4112], ["Zr", 0.6207, 0.2491, 0.2715], ["Zr", 0.4688, 0.7367, 0.5164], ["O", 0.2608, 0.7019, 0.2218], ["Zr", 0.6652, 0.5329, 0.374], ["O", 0.1285, 0.8954, 0.4753], ["O", 0.845, 0.8856, 0.238], ["O", 0.8212, 0.2189, 0.5747], ["O", 0.9447, 0.7573, 0.4334], ["O", 0.4443, 0.8709, 0.3729], ["O", 0.2117, 0.9533, 0.9618], ["Zr", 0.325, 0.2945, 0.0926], ["O", 0.8157, 0.957, 0.4812], ["O", 0.0276, 0.0563, 0.8194], ["Zr", 0.751, 0.5, 0.8126], ["Zr", 0.215, 0.2645, 0.563], ["Hf", 0.9743, 0.9434, 0.3568], ["O", 0.7187, 0.6563, 0.7109], ["O", 0.2276, 0.7231, 0.9385], ["O", 0.622, 0.3803, 0.7297], ["Zr", 0.9643, 0.2339, 0.7246], ["Zr", 0.9637, 0.5308, 0.2651], ["O", 0.8073, 0.133, 0.7878], ["Zr", 0.3275, 0.855, 0.8266], ["O", 0.3727, 0.9099, 0.1463], ["O", 0.5526, 0.5676, 0.5401], ["Zr", 0.2957, 0.9918, 0.3135], ["O", 0.6385, 0.4335, 0.2181], ["O", 0.6611, 0.6116, 0.9518], ["O", 0.9834, 0.8367, 0.9789], ["O", 0.6508, 0.0886, 0.9637], ["Zr", 0.6658, 0.9161, 0.3359], ["Zr", 0.1784, 0.1306, 0.9046], ["O", 0.3718, 0.4303, 0.2034], ["O", 0.4359, 0.875, 0.6423], ["O", 0.5647, 0.1215, 0.7246], ["O", 0.6306, 0.8035, 0.183], ["O", 0.9045, 0.6045, 0.9222], ["Zr", 0.1498, 0.8081, 0.0957], ["O", 0.1616, 0.1922, 0.0898], ["O", 0.1768, 0.794, 0.7032], ["Zr", 0.6145, 0.7736, 0.8437], ["Zr", 0.8173, 0.7746, 0.5918], ["O", 0.0579, 0.1234, 0.5761], ["O", 0.943, 0.4268, 0.1034], ["O", 0.0043, 0.2558, 0.9361], ["O", 0.2688, 0.0253, 0.7353], ["O", 0.7878, 0.6165, 0.2344], ["O", 0.8014, 0.2505, 0.2666], ["O", 0.5914, 0.0501, 0.4854], ["O", 0.747, 0.8457, 0.9577], ["O", 0.4445, 0.3943, 0.939], ["Zr", 0.7253, 0.067, 0.6256], ["O", 0.132, 0.938, 0.2344], ["Zr", 0.9729, 0.2336, 0.1411], ["Hf", 0.2997, 0.5382, 0.3444], ["O", 0.9698, 0.6545, 0.6486], ["Zr", 0.4483, 0.744, 0.1831], ["O", 0.4821, 0.6215, 0.324], ["Zr", 0.5613, 0.4752, 0.0598], ["O", 0.1608, 0.2589, 0.7518], ["O", 0.6972, 0.3744, 0.9505], ["O", 0.0427, 0.3482, 0.5583], ["Zr", 0.4845, 0.4027, 0.603], ["O", 0.3855, 0.1592, 0.9478], ["O", 0.9849, 0.1237, 0.3283], ["Zr", 0.0288, 0.4425, 0.9299], ["O", 0.1336, 0.5588, 0.8188], ["O", 0.4437, 0.6972, 0.8012], ["O", 0.5902, 0.3499, 0.4325], ["O", 0.3589, 0.1352, 0.2166], ["O", 0.665, 0.7592, 0.4559], ["O", 0.9114, 0.4074, 0.7777], ["O", 0.5318, 0.2569, 0.0992], ["Zr", 0.0295, 0.7171, 0.8234], ["O", 0.0114, 0.685, 0.1551], ["O", 0.3899, 0.2437, 0.6373], ["Zr", 0.3203, 0.5484, 0.8821], ["O", 0.2992, 0.0999, 0.4742], ["O", 0.0455, 0.3534, 0.2874], ["Zr", 0.1043, 0.7037, 0.518], ["O", 0.4844, 0.903, 0.9212], ["O", 0.9402, 0.8756, 0.7058], ["Zr", 0.8273, 0.7451, 0.0995], ["O", 0.6035, 0.0582, 0.2297]]}, "run_times": ["r²SCAN and HSE06 on the channel in our DFT code, 2 runs (3 to 12 atoms): 17 to 235 s each on 16 vCPUs (AMD EPYC, Intel Xeon).", "melt, quench and vibrations of the glass with PET-MAD, 6 runs (99 atoms): 2,124 to 2,845 s each on 4 vCPUs (AMD EPYC).", "r²SCAN relaxation of the glass in our DFT code, 6 runs (99 atoms): 138 to 307 s each on 16 vCPUs (AMD EPYC).", "levels of the glass in our DFT code, once with HSE06 and twice with dielectric-dependent PBE0, 6 runs (99 atoms): 221 to 571 s each on 16 vCPUs (AMD EPYC, Intel Xeon).", "melt and quench of the film with PET-MAD, 16 runs (150 atoms): 2,402 to 4,695 s each on 4 vCPUs (AMD EPYC).", "relaxation of the sheet on the film with PET-MAD and D3, 16 runs (186 atoms): 472 to 1,298 s each on 4 vCPUs (AMD EPYC).", "r²SCAN+rVV10 relaxation of the stack in our DFT code, 16 runs (186 atoms): 109 to 322 s each on 16 vCPUs (AMD EPYC, Intel Xeon)."]}